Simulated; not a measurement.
{"formula": "CaBi2", "space_group": "Cmcm", "property": "Seebeck coefficient against doping and temperature", "of": {"carriers": "electrons"}, "method": {"name": "Boltzmann equation at a constant relaxation time, on HSE06's bands with spin–orbit coupling, as our own script fitted them to its levels and r²SCAN's", "program": "The DFT code and BoltzTraP2 26.3.1", "known_error": "In our tests on five undoped semimetals at 300 K, it had the wrong sign in two, and missed the measured coefficients by 8 to 79 μV/K, while it gave another, Fe₂VAl, a false gap of about 1 eV. In later tests with the DFT code on ScAs and WSi₂, whose bands overlap by over 1 eV, it had the right signs, and missed their small coefficients by up to 7 μV/K. Our only test on a doped crystal whose bands overlap by over 0.1 eV in r²SCAN was Cu₃SbSe₄, which is really a semiconductor, and there it missed measured coefficients by up to 370 μV/K."}, "notes": ["Each mass is that of one parabolic band with as many electrons and the same conductivity or Seebeck coefficient. Those are of the electrons alone, and count the undoped crystal's own among them.", "The values without an axis are for grains of all orientations side by side.", "While one sign of carrier conducts, the coefficient depends on how the relaxation time changes with energy, and not on its length. The second set of values has scattering in proportion to the density of states, which in doped crystals missed measurements by more, nearly always falling short, and sometimes had the wrong sign. Among undoped semimetals it had the measured sign in CoSi, NbP, NbAs, TaAs and ScAs, but on r²SCAN's bands not in Fe₂VAl.", "Doping only moves the Fermi level in the static crystal's bands, which is crude at 10²¹ per cm³. Phonon drag and polarons are left out, and whether the crystal can be so doped or so heated isn't calculated."], "caution": "Some of these results are doubtful; see the notes after them.", "structure": {"cell": {"a": 4.734, "b": 17.195, "c": 4.503}, "sites": [["Ca", "4c", 0, 0.1003, 0.25], ["Bi", "4c", 0, 0.4359, 0.25], ["Bi", "4c", 0, 0.7418, 0.25]], "relaxed_in": "r²SCAN+rVV10", "starting_structure": "a measured one from the Crystallography Open Database"}, "values": {"seebeck_coefficient_microvolt_per_K": null}, "ground_state": {"method": "r²SCAN+rVV10", "program": "dft", "energy_above_hull_meV_per_atom": 0, "magnetic_order": "none"}, "notes_on_the_results": {"notes": ["The interpolation misses further points by about 12 meV, which is more than our check allows. So the figures are only a guide, and aren't counted as this crystal's values.", "The bands are r²SCAN's, corrected by a fit to HSE06's own levels at 77 k-points. Near the edges the fit misses a point that is left out of it by about 18 meV, on average.", "The bands have an overlap of 1.17 eV, against an overlap of 1.07 eV in r²SCAN with spin–orbit coupling. A narrow gap or an overlap can change much with the method, and these results with it. HSE06 was made self-consistent on a thin k-mesh, which can widen a narrow gap by about 0.05 eV.", "Within 0.3 eV of their bottom, the conduction bands have minima at a point near k = (0.05, 1, 0.4) (2 valleys). Here k is in the reciprocal axes of the conventional cell. Valleys with a barrier of under 15 meV between them count as one.", "BoltzTraP2 interpolated the bands from 782 k-points that symmetry leaves distinct, and misses further points in and around the overlap by about 12 meV.", "If the real crystal has a gap, even HSE06 may leave it too narrow or closed, since the structure was relaxed without one, which can move the bonds that set it.", "The undoped crystal's own electrons and holes change the coefficient by 10 μV/K or more up to 10²¹ per cm³ at 300 K, up to 10²¹ at 600 K and up to 10²¹ at 900 K, and the second set's often at heavier doping and lower temperature too. Those values hang on the overlap, and on giving electrons and holes the same relaxation time.", "The undoped values hang on the overlap, and the coefficient above all on the assumption that electrons and holes have the same relaxation time.", "The highest power factor is sought among the dopings of 10¹⁷ to 10²¹ per cm³ that give the coefficient the carriers' own sign, and leave the Fermi level within 0.5 eV of the overlap. At 300, 600 and 900 K its coefficient is under 100 μV/K in size, so the carriers' own conduction of heat would leave a poor thermoelectric.", "The remaining notes are on the crystal's structure and ground state.", "An estimate puts this formula's other structure higher. It rests on a stored DFT result in the DFT code's r²SCAN, shifted by a fit to the scale of the DFT code's r²SCAN+rVV10. Only the shift depends on a structure that a learned potential relaxed."]}, "run_times": {"this_property": ["r²SCAN single point, 2 runs (6 atoms): 6 s (48 k-points) and 27 s (512 k-points) on 4 vCPUs (AMD EPYC).", "r²SCAN single point with band energies (6 atoms, 280 k-points, bands at 220 k-points): 9 s on 16 vCPUs (AMD EPYC).", "r²SCAN+SOC single point with band energies, 9 runs (6 atoms, 270 k-points): from 15 s (bands at 9 k-points) to 30 s (bands at 129 k-points) on 16 vCPUs (AMD EPYC), summing to 3.3 min.", "Gaussian-process model of a hybrid's correction to the bands, 4 runs: 1 to 2 s each on 4 vCPUs (AMD EPYC), summing to 7 s.", "HSE06+SOC single point with band energies, 3 runs (6 atoms, 20 k-points, light settings): from 5.7 min (bands at 20 k-points) to 7.4 min (bands at 28 k-points) on 16 vCPUs (AMD EPYC), summing to 19 min.", "BoltzTraP2, band interpolation and Boltzmann transport (6 atoms, 8 bands, 782 irreducible k-points): 29 s on 4 vCPUs (AMD EPYC).", "BoltzTraP2, band interpolation and search for valleys (6 atoms, 8 bands, 782 irreducible k-points): 25 s on 4 vCPUs (AMD EPYC).", "Together these used 6.1 vCPU-hours."]}}